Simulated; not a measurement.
{"formula": "ZnInGaTeS3", "space_group": "P1", "property": "Bader charges", "method": {"name": "r²SCAN+rVV10, with Bader's analysis of the density", "program": "our DFT code", "known_error": "In our tests on over 100 crystals, our DFT code's and VASP's mean charges of an element differed by 0.01 e in the median, and by about 0.3 e at most, in perchlorates, where our DFT code's match a calculation with all the electrons."}, "notes": ["A Bader charge is not an oxidation state: in a salt it's usually smaller, and in an alloy it also counts how the atoms share the space.", "Our own script averages the atoms' charges, and gives any maximum of the density on a bond between two like atoms of a non-metal or metalloid to those atoms.", "The values leave out spin–orbit coupling.", "The remaining notes are on the crystal's structure and ground state.", "The gap in r²SCAN+rVV10 is typically 20 to 30% too narrow, by our tests."], "structure": {"cell": {"a": 5.664, "b": 5.676, "c": 6.558, "alpha": 113.24, "beta": 113.09, "gamma": 92.3}, "sites": [["Zn", "1a", 0, 0, 0], ["In", "1a", 0.4849, 0.5231, 0.0073], ["Ga", "1a", 0.2627, 0.7867, 0.5229], ["Te", "1a", 0.8796, 0.3762, 0.3075], ["S", "1a", 0.116, 0.1196, 0.7438], ["S", "1a", 0.3606, 0.9047, 0.2647], ["S", "1a", 0.6156, 0.6595, 0.743]], "relaxed_in": "r²SCAN+rVV10", "starting_structure": "a calculated one from the Open Quantum Materials Database"}, "values": {"mean_charges_e": {"Zn": 0.86, "In": 1.2, "Ga": 1.16, "Te": -0.47, "S": -0.92}, "mean_basin_volumes_Å3": {"Zn": 14.2, "In": 20.0, "Ga": 13.7, "Te": 37.8, "S": 29.2}}, "ground_state": {"method": "r²SCAN+rVV10", "program": "our DFT code", "energy_above_hull_meV_per_atom": 49, "magnetic_order": "none"}, "run_times": {"this_property": ["Our DFT code, r²SCAN+rVV10 single point with Bader charges (7 atoms, 294 k-points): 18 s on 16 vCPUs (AMD EPYC)."]}}